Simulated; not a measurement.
{"formula": "CeNiSi2", "space_group": "Cmcm", "property": "magnetic moments under pressure", "method": {"name": "r²SCAN, from cells of slightly less and more volume with the shape and atoms relaxed, at 0 K", "program": "dft", "known_error": "In our tests of r²SCAN on three strongly magnetic metals, the net moment's fall with pressure was within 12% of the measured one in two of them, but three times too small in YFe₂, and in 29 crystals whose d ln m/d ln V was 1 or more, another meta-GGA found no magnetic order in half, and typically differed by a factor of two in the rest."}, "notes": ["The remaining notes are on the crystal's structure and ground state.", "r²SCAN leaves the 4f electron of trivalent Ce at the Fermi level, which can make an insulator a metal. A partly filled 4f shell has several states in r²SCAN, and a calculation can end in one that is up to 0.1 eV per atom above the lowest.", "r²SCAN can give a metal moments that are too large, or that the real one lacks, and can choose the wrong order."], "values": {"log_moment_slope_with_log_volume": 4.25, "hydrostatic_bulk_modulus_GPa": 103}, "structure": {"cell": {"a": 4.12, "b": 16.306, "c": 4.045}, "sites": [["Ce", "4c", 0, 0.1067, 0.25], ["Ni", "4c", 0, 0.3186, 0.25], ["Si", "4c", 0, 0.4596, 0.25], ["Si", "4c", 0, 0.7506, 0.25]], "relaxed_in": "r²SCAN", "starting_structure": "a calculated one from the Materials Project"}, "ground_state": {"method": "r²SCAN", "program": "dft", "energy_above_hull_meV_per_atom": 0, "magnetic_order": "antiferromagnetic"}, "notes_on_the_results": {"notes": ["With 2% less and more volume (steps of 0.02 in ln V), and the shape and atoms relaxed, in the same magnetic order, the pressure changes by +2.13 and −2.01 GPa, which is a bulk modulus of 103 GPa. Each 1% of volume changes a by 0.40%, b by 0.28% and c by 0.32%.", "The integral of the spin density's size, which is 0.20 μB per atom, changes by −9.82% when squeezed and by +7.16% when stretched, so d ln m/d ln V is 4.25."]}, "run_times": {"this_property": ["r²SCAN relaxation in a fixed cell, 6 runs (16 atoms, 336 k-points, spin-polarised): from 3.4 min (3 steps) to 5.0 min (4 steps) on 16 vCPUs (AMD EPYC), summing to 24 min.", "r²SCAN relaxation in a fixed cell (16 atoms, 336 k-points, spin-polarised, 5 steps): 11 min on 32 vCPUs (AMD EPYC).", "r²SCAN relaxation in a fixed cell, with its SCF unconverged (16 atoms, 336 k-points, spin-polarised): 2.5 min on 16 vCPUs (AMD EPYC).", "Together these used 13 vCPU-hours."]}}